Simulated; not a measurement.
{"formula": "Fr2CrS2", "space_group": "Ibam", "property": "electric field gradients and quadrupole couplings", "method": {"name": "r²SCAN+rVV10", "program": "dft", "known_error": "In our tests on 74 crystals, none a known magnet or with a U, 83 quadrupole couplings lay typically 10% from the measured ones, but small ones can be far off, and in four salts with nearly degenerate d orbitals Fe's Mössbauer splittings were mostly 1.6 to 3 times too large."}, "notes": ["The gradients are for atoms at rest. Vzz is the tensor's principal value of largest size. A coupling is the size of eQVzz/h, for the isotope's tabulated quadrupole moment Q (Stone, IAEA, INDC(NDS)-0833, 2021).", "We haven't compared a gradient at Fr with measurement, so the known error doesn't cover it.", "The gradients are those of the magnetic state, whose order, uneven filling of the orbitals or slight distortion can give a site a gradient or an asymmetry that the structure's symmetry forbids. Where it makes a site's atoms differ, the largest is given. An NQR line leaves out the hyperfine field of that order, which would split it.", "The values leave out spin–orbit coupling.", "The remaining notes are on the crystal's structure and ground state.", "Nearly all the compounds of Fr from which the hull is built are copies of like elements' compounds, so a missing competing phase is likelier than usual.", "Without a U, the gap in r²SCAN+rVV10 of a compound with moments on an open d shell can be several times too narrow.", "r²SCAN+rVV10 can choose the wrong magnetic order, or give one to a crystal that really has none."], "values": {"sites": {"Fr": {"Vzz_1e21_V_per_m2": -12.6, "asymmetry": 0.5}, "Cr": {"Vzz_1e21_V_per_m2": -3.34, "asymmetry": 0.37, "isotope": "53Cr", "quadrupole_coupling_size_MHz": 12.1, "highest_NQR_line_MHz": 6.2}, "S": {"Vzz_1e21_V_per_m2": -2.67, "asymmetry": 0.6, "Vzz_axis": "at 69° to its shortest bond (to Cr)", "isotope": "33S", "quadrupole_coupling_size_MHz": 4.48, "highest_NQR_line_MHz": 2.37}}}, "structure": {"cell": {"a": 7.196, "b": 14.343, "c": 6.464}, "sites": [["Fr", "8j", 0.1586, 0.3505, 0], ["Cr", "4a", 0, 0, 0.25], ["S", "8j", 0.144, 0.1009, 0]], "relaxed_in": "r²SCAN+rVV10", "starting_structure": "a guess, made by putting other elements into another crystal's structure, with its cell estimated from like compounds, by learned potentials and a fit to DFT's volumes"}, "ground_state": {"method": "r²SCAN+rVV10", "program": "dft", "energy_above_hull_meV_per_atom": 6, "magnetic_order": "antiferromagnetic"}, "notes_on_the_results": {"notes": ["By Löwdin's projections, S's p orbital along the axis of Vzz holds 1.79 electrons, and the two across it 1.68 each on average. These counts move charge from anions to cations, so they compare only between sites with like neighbours, and to about 0.03 electron. In our tests an imbalance of under 0.2 electron followed the gradient poorly."]}, "run_times": {"this_property": ["r²SCAN+rVV10 single point with electric field gradients (10 atoms, 128 k-points, spin-polarised): 69 s on 16 vCPUs (Intel Xeon).", "r²SCAN+rVV10 single point (10 atoms, 128 k-points, spin-polarised): 59 s on 16 vCPUs (Intel Xeon).", "Together these used 34 vCPU-minutes."]}}